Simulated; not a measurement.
{"formula": "Cs2U2TiS6", "space_group": "C2/m", "property": "plasma frequency and Fermi velocity", "method": {"name": "r²SCAN+rVV10", "program": "The DFT code and BoltzTraP2 26.3.1", "known_error": "In our tests on 28 metals, its plasma frequencies missed the measured ones by 13% in the median and were mostly too high, most of all in the magnets Fe and FeSn, at 1.7 and 2.6 times the measured."}, "notes": ["BoltzTraP2 interpolated the bands from 1340 irreducible k-points. The sums over the Fermi surface are at 300 K, without spin–orbit coupling. The plasma frequency is Drude's, unscreened. All electrons are taken to have one mean free path λ, which isn't calculated. Correlations that make electrons heavier are left out.", "In reality an actinide's 5f bands are much changed by spin–orbit coupling and by correlation, which are left out, so these figures are only a rough guide wherever those bands reach the Fermi level.", "These are the figures of the magnetic order that is given, and can change much with that order.", "The remaining notes are on the crystal's structure and ground state.", "A partly filled 5f shell has several states in r²SCAN, and a calculation can end in one that is up to 0.1 eV per atom above the lowest, with another gap and another ranking of the magnetic orders.", "The ground state's moments on uranium are the spins alone, without the orbital moments that spin–orbit coupling brings. The real moments on uranium, and their order, may be quite different, or they may vanish.", "r²SCAN puts the filled 5f levels of uranium too high and the empty ones too low, which can close a gap, and then makes its magnetic order unreliable.", "Without a U, r²SCAN+rVV10 can turn an insulating sulfide or selenide with moments into a metal, as r²SCAN did GaV₄S₈ in our tests, though most such metals had no gap in HSE06 either.", "r²SCAN+rVV10 can give a metal moments that are too large, or that the real one lacks, and can choose the wrong order."], "caution": "Some of these results are doubtful; see the notes after them.", "structure": {"cell": {"a": 6.827, "b": 11.584, "c": 8.492, "beta": 105.63}, "sites": [["Cs", "4g", 0, 0.1683, 0], ["U", "4h", 0, 0.3317, 0.5], ["Ti", "2c", 0, 0, 0.5], ["S", "4i", 0.2522, 0, 0.327], ["S", "8j", 0.2202, 0.1566, 0.6787]], "relaxed_in": "r²SCAN+rVV10", "starting_structure": "a calculated one from the Alexandria database"}, "values": {"plasma_frequency_eV": 0.97, "rms_fermi_velocity_1e5_m_per_s": 2.0, "resistivity_times_mean_free_path_1e-16_ohm_m2": 112, "lowest_plasma_frequency_eV": 0.09, "highest_plasma_frequency_eV": 1.48, "resistivity_times_mean_free_path_along_best_axis_1e-16_ohm_m2": 49.8, "resistivity_times_mean_free_path_along_worst_axis_1e-16_ohm_m2": null, "spin_polarisation_of_current_percent": 100}, "ground_state": {"method": "r²SCAN+rVV10", "program": "dft", "energy_above_hull_meV_per_atom": 51, "magnetic_order": "ferromagnetic", "kind_of_order_is_decided_in_this_method": false}, "notes_on_the_results": {"notes": ["The plasma frequency is 1.48 eV along a, 0.78 along b and 0.09 normal to the ab plane, with a root mean square of 0.97.", "The resistivity times λ is 49.8 × 10⁻¹⁶ Ω m² along a, 153 along b and 5300 normal to the ab plane, with a harmonic mean of 112. A product of over 999 isn't given as a value, since it is only rough, and the k-mesh's noise can make it far too low.", "The mean plasma frequency is 0.97 eV for the majority spin and 0.00 eV for the minority spin, which add in squares. In these sums the two spins have 0.26 and 0.00 states per eV and atom. With one relaxation time, the current's spin polarisation is 100%, in favour of the majority spin.", "A plasma frequency under 0.2 eV may be mostly the k-mesh's noise.", "The remaining notes are on the crystal's structure and ground state.", "The magnetic order is undecided, since the lowest states are too close to rank with confidence."]}, "run_times": {"this_property": ["r²SCAN+rVV10 single point with band energies, 8 runs (11 atoms, 336 k-points, spin-polarised): from 29 s (bands at 196 k-points) to 1.8 min (bands at 320 k-points) on 16 vCPUs, summing to 9.3 min.", "BoltzTraP2, band interpolation and Boltzmann transport, 4 runs (11 atoms, 7 bands): from 2 s (72 irreducible k-points) to 7 s (1,340 irreducible k-points) on 4 vCPUs (AMD EPYC), summing to 15 s.", "Together these used 2.5 vCPU-hours."]}}